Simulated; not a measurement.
{"formula": "Hf2ZrNi4P4", "space_group": "Pm", "property": "relaxed structure and formation energy", "method": {"name": "r²SCAN", "program": "dft", "known_error": "On compounds other than oxides and halides in our tests, it missed measured formation enthalpies by 0.06 eV per atom and volumes by 1.6% on average. Its competing phases and elements may have used any of our builds. Put on one zero, their energies agreed within 0.13 meV per atom in nine of ten, but about one magnetic run in fifty ended in another state."}, "notes": ["A learned potential took the relaxation's first steps, and DFT finished it. No distortion of lower symmetry was looked for, except any that an order of spins or orbitals brings, so the crystal may be unstable against one.", "The values with spin–orbit coupling rest on a further run, with no atom moved. All the others leave it out.", "The hull is built from a list of measured and predicted phases of these elements, in the same method. Most of those were relaxed by a learned potential and then loosely by DFT, which in a few left the potential's cell as it was.", "In our tests the cohesive energies of 22 transition metals missed by 0.4 eV per atom on average, and a compound carries its elements' errors in proportion.", "The states at the Fermi level are averaged over about 0.1 eV.", "A label such as Hf1 counts that element's sites, in the structure's order.", "Our list of phases has no other structure of this formula, so none was compared."], "structure": {"cell": {"a": 6.226, "b": 3.678, "c": 6.974, "beta": 91.1}, "sites": [["Hf", "1a", 0, 0, 0], ["Hf", "1a", 0.4933, 0, 0.8474], ["Zr", "1b", 0.537, 0.5, 0.4762], ["Ni", "1a", 0.3847, 0, 0.2236], ["Ni", "1a", 0.8796, 0, 0.6065], ["Ni", "1b", 0.1599, 0.5, 0.7194], ["Ni", "1b", 0.6641, 0.5, 0.1042], ["P", "1a", 0.2393, 0, 0.5355], ["P", "1a", 0.7675, 0, 0.2903], ["P", "1b", 0.2881, 0.5, 0.053], ["P", "1b", 0.7927, 0.5, 0.7884]], "relaxed_in": "r²SCAN", "before_relaxation": {"source": "a calculated one from the Open Quantum Materials Database", "space_group": "Pm", "cell": {"a": 6.237, "b": 3.686, "c": 7.031, "beta": 90.9}, "sites": [["Hf", "1a", 0, 0, 0], ["Hf", "1a", 0.4934, 0, 0.8497], ["Zr", "1b", 0.5412, 0.5, 0.4799], ["Ni", "1a", 0.3855, 0, 0.2267], ["Ni", "1a", 0.8819, 0, 0.6074], ["Ni", "1b", 0.1617, 0.5, 0.7213], ["Ni", "1b", 0.6651, 0.5, 0.1064], ["P", "1a", 0.2428, 0, 0.5374], ["P", "1a", 0.7717, 0, 0.2924], ["P", "1b", 0.2873, 0.5, 0.0552], ["P", "1b", 0.7928, 0.5, 0.791]]}}, "values": {"formation_energy_eV_per_atom": -1.034, "energy_above_hull_meV_per_atom": 82, "cohesive_energy_eV_per_atom": 5.63, "band_gap_eV": 0.0, "states_at_fermi_level_per_eV_per_atom": 0.18, "unenhanced_sommerfeld_coefficient_mJ_per_K2_per_mol_of_atoms": 0.42, "density_g_per_cm3": 8.39, "volume_Å3_per_atom": 14.51, "magnetic_order": "none", "formation_energy_with_spin_orbit_eV_per_atom": -1.033, "band_gap_with_spin_orbit_eV": 0.0, "states_at_fermi_level_with_spin_orbit_per_eV_per_atom": 0.18, "dimensions_of_bonding": 3, "is_polar": true, "nearest_neighbours_Å": {"Ni–P": 2.26, "Hf–P": 2.51, "Zr–P": 2.65}, "neighbours": {"Hf1": "5 P (1 at 2.51, 2 at 2.59 and 2 at 2.67 Å), 6 Ni (2 at 2.83, 2 at 2.88 and 2 at 2.89 Å) and 2 Hf at 3.27 and 3.31 Å [1 more P at 3.59 Å]", "Hf2": "5 P (3 at 2.66 and 2 at 2.67 Å), 6 Ni at 2.72 to 2.96 Å, 2 Zr at 3.19 Å and 2 Hf at 3.27 and 3.31 Å [1 more P at 3.50 Å]", "Zr": "5 P (2 at 2.65, 1 at 2.67 and 2 at 2.68 Å), 6 Ni at 2.71 to 2.95 Å and 2 Hf at 3.19 Å [1 more P at 3.31 Å]", "Ni1": "4 P (2 at 2.26, 1 at 2.37 and 1 at 2.42 Å), 2 Ni at 2.68 Å, 2 Zr at 2.71 Å and 2 Hf at 2.72 and 2.83 Å [NiP₄ tetrahedron, angles 102 to 112°]", "Ni2": "4 P at 2.30 Å, 2 Ni at 2.64 Å, 2 Hf at 2.83 and 2.96 Å and 2 Zr at 2.95 Å [NiP₄ tetrahedron, angles 94 to 117°]", "Ni3 and Ni4": "4 P at 2.30 to 2.45 Å, 2 Ni at 2.64 to 2.68 Å, 4 Hf at 2.77 to 2.90 Å and 1 Zr at 2.73 to 2.92 Å [NiP₄ tetrahedron, angles 96 to 117°]", "P1": "4 Ni (3 at 2.30 and 1 at 2.37 Å), 2 Zr at 2.65 Å and 1 Hf at 2.66 Å", "P2": "4 Ni (1 at 2.30, 2 at 2.33 and 1 at 2.42 Å), 1 Hf at 2.51 Å and 2 Zr at 2.68 Å", "P3": "4 Ni (2 at 2.26, 1 at 2.36 and 1 at 2.45 Å) and 4 Hf (2 at 2.59 and 2 at 2.67 Å)", "P4": "4 Ni (2 at 2.30, 1 at 2.35 and 1 at 2.36 Å), 4 Hf (2 at 2.66 and 2 at 2.67 Å) and 1 Zr at 2.67 Å"}, "shortest_distances_of_other_pairs_Å": {"Zr–Zr": 3.68}, "lowest_mixture_of_other_formulas": [{"formula": "Hf2Ni3P3", "space_group": "Pnma", "share_of_atoms": 0.473, "formation_energy_eV_per_atom": -1.064, "structure_is_from": "the Materials Project"}, {"formula": "HfNiP", "space_group": "P-6m2", "share_of_atoms": 0.191, "formation_energy_eV_per_atom": -1.16, "structure_is_from": "Alexandria"}, {"formula": "Zr6Ni20P13", "space_group": "P-6", "share_of_atoms": 0.177, "formation_energy_eV_per_atom": -0.939, "structure_is_from": "the Materials Project"}, {"formula": "Zr2NiP2", "space_group": "P6_3/mmc", "share_of_atoms": 0.159, "formation_energy_eV_per_atom": -1.42, "structure_is_from": "the Materials Project"}], "energy_above_that_mixture_meV_per_atom": 82}, "notes_on_the_results": {"notes": ["Through its 5 P, Hf1 shares edges with 4 Hf and 6 Ni, and corners with 4 Hf (Hf–P–Hf 136 to 138°), 4 Zr and 8 Ni. Through its 5 P, Hf2 shares edges with 4 Hf, 2 Zr and 6 Ni, and corners with 4 Hf (Hf–P–Hf 136 to 138°) and 8 Ni. Through its 5 P, Zr shares edges with 2 Hf, 2 Zr and 6 Ni, and corners with 4 Hf and 8 Ni. Through its 4 P, Ni1 shares edges with 2 Hf, 2 Zr and 2 Ni, and corners with 6 Hf and 8 Ni (Ni–P–Ni 109 to 127°). Through its 4 P, Ni2 shares edges with 2 Hf, 2 Zr and 2 Ni, and corners with 6 Hf, 2 Zr and 8 Ni (Ni–P–Ni 106 to 127°). Through their 4 P, Ni3 and Ni4 each share edges with 4 Hf, 1 Zr and 2 Ni, and corners with 2 Hf, 3 Zr and 8 Ni (Ni–P–Ni 104 to 127°).", "The formation energy is relative to hcp Hf, ω-Zr (lower in r²SCAN than its usual form), ferromagnetic fcc Ni and black P (measured enthalpies usually start from red P or else from white P, which lies higher).", "No lower state came from starting with parallel spins.", "It has no gap, as the valence and conduction bands overlap, by at least 0.32 eV.", "With spin–orbit coupling it has no gap, as the valence and conduction bands overlap by at least 0.31 eV. Without it there is none, as they overlap by at least 0.32 eV. The two overlaps come from different k-points, so a change in them needn't all be the coupling's."]}, "run_times": {"relaxation_and_ground_state": ["The learned potential PET-OMat, first guess at the structure, which DFT may not use (11 atoms): 8 s on 4 vCPUs (Intel Xeon).", "r²SCAN single point, 2 runs (11 atoms): 24 s (60 k-points, spin-polarised) and 44 s (210 k-points, light settings) on 4 vCPUs (Intel Xeon).", "r²SCAN single point, 3 runs (11 atoms): from 12 s (210 k-points, spin-polarised, light settings) to 37 s (540 k-points) on 16 vCPUs, summing to 61 s.", "r²SCAN relaxation (11 atoms, 240 k-points, 6 steps): 22 s on 16 vCPUs (AMD EPYC).", "r²SCAN single point with band energies, 4 runs (11 atoms, 294 k-points): from 13 s (bands at 45 k-points) to 45 s (bands at 1,320 k-points) on 16 vCPUs (AMD EPYC), summing to 96 s.", "r²SCAN single point with density of states (11 atoms, 120 k-points, 960-point k-mesh for the density of states): 18 s on 16 vCPUs (AMD EPYC).", "r²SCAN+SOC single point with density of states (11 atoms, 120 k-points, 960-point k-mesh for the density of states): 95 s on 16 vCPUs (Intel Xeon).", "r²SCAN+SOC single point with band energies (11 atoms, 120 k-points, bands at 14 k-points): 24 s on 16 vCPUs (AMD EPYC).", "Together these used 89 vCPU-minutes."]}}